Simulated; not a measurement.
{"formula": "Sn3Se2S2", "space_group": "C2/m", "property": "orbital make-up of the electronic states", "method": {"name": "r²SCAN+rVV10, with Löwdin's projections of the states", "program": "our DFT code", "known_error": "In our tests on 61 crystals, our DFT code and VASP agreed within 0.05 eV on a centre and 1 point on a share nine times in ten, but another choice of orbitals often changes a share by 10 to 60% of itself, and typically moves a centre by 0.1 eV, or by 0.3 for an early metal's d and 0.7 for a metal's p."}, "notes": ["Our DFT code projects the states on free atoms' orbitals, made orthogonal by Löwdin's method, and our own script averages over energy, so counts and shares are approximate.", "A shell's centre is the mean energy of the middle 80% of its filled states, over all its element's atoms, and its marks are the means around their 10% and 90% points. Its count includes its share of the bonds, so a formally empty shell has one too.", "Energies are from the valence-band top, and states are counted down to −17 eV. A shell may have gaps between its marks, so its centre is a mean and needn't be a level. Weight in a distant band can pull a mark far out, and the centre too.", "The shares of the highest filled and the lowest empty state are means over any states that are degenerate with them. Those within 0.3 eV can differ, since a flatter band nearby can outweigh that state.", "The rest of the states lies in shells that aren't named, such as most elements' outer s, or in no orbital, as between the atoms.", "These states are calculated without spin–orbit coupling, which would split Se 4p and Sn 5p."], "caution": "The crystal's structure or ground state is in some doubt; see the notes after the results.", "structure": {"cell": {"a": 15.03, "b": 3.884, "c": 6.374, "beta": 105.11}, "sites": [["Sn", "2a", 0, 0, 0], ["Sn", "4i", 0.2492, 0, 0.2623], ["Se", "4i", 0.4203, 0, 0.72], ["S", "4i", 0.1522, 0, 0.8501]], "relaxed_in": "r²SCAN+rVV10", "starting_structure": "a calculated one from the Alexandria database"}, "values": {"filled_shells": {"Sn 5s": {"electrons_per_atom": 1.6, "centre_eV": -6.15, "lower_mark_eV": -10.7, "upper_mark_eV": -0.9}, "Sn 5p": {"electrons_per_atom": 1.9, "centre_eV": null, "lower_mark_eV": null, "upper_mark_eV": -1.5}, "Se 4p": {"electrons_per_atom": 4.5, "centre_eV": -2.27, "lower_mark_eV": -5.5, "upper_mark_eV": -0.6}, "S 3p": {"electrons_per_atom": 4.6, "centre_eV": -3.27, "lower_mark_eV": -6.8, "upper_mark_eV": -1.2}}, "shares_within_0.3_eV_of_the_valence_band_top_percent": {"Se 4p": 48, "S 3p": 21, "Sn 5s": 21, "Sn 5p": 8, "the rest": 3}, "shares_within_0.3_eV_of_the_conduction_band_bottom_percent": {"Se 4p": 42, "Sn 5s": 30, "Sn 5p": 13, "S 3p": 9, "the rest": 6}, "shares_of_the_highest_filled_state_percent": {"Se 4p": 45, "Sn 5s": 28, "S 3p": 20, "Sn 5p": 4, "the rest": 2}, "shares_of_the_lowest_empty_state_percent": {"Se 4p": 44, "Sn 5s": 28, "Sn 5p": 13, "S 3p": 9, "the rest": 5}}, "ground_state": {"method": "r²SCAN+rVV10", "program": "our DFT code", "energy_above_hull_meV_per_atom": 70, "magnetic_order": "none"}, "notes_on_the_results": {"notes": ["Part of Sn 5p lies far down, among the s bands, which pull its lower mark down to −13.2 eV, and can pull its centre too, which comes out at −4.97 eV, so neither is given as a value.", "The remaining notes are on the crystal's structure and ground state.", "The crystal's relaxation moved far from the starting structure.", "Another structure of this formula, one from Alexandria in space group C2/m too but with its atoms arranged differently, lies 26 meV per atom below the crystal.", "In r²SCAN+rVV10, a gap as narrow as this crystal's is often half the real one, or less."]}, "run_times": {"this_property": ["Our DFT code, r²SCAN+rVV10 single point with density of states (7 atoms, 320 k-points, 2,025-point k-mesh for the density of states): 29 s on 16 vCPUs (AMD EPYC)."]}}